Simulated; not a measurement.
{"formula": "LaCu2", "space_group": "P6/mmm", "property": "optical response and colour of a metal", "method": {"name": "r²SCAN", "program": "dft", "known_error": "In our tests on 21 metals, its reflectance near 633 nm missed the measured one by 4 percentage points in the median, but by 19 to 28 in copper, TiN and AuAl₂, and in an earlier test by 38 in VN."}, "notes": ["The spectrum is that of independent particles, without local fields or spin–orbit coupling. The free electrons' damping isn't calculated, but taken as 0.1 eV. The transitions between bands are smeared by 0.1 eV, and their lifetimes, which would smooth peaks and dips, are left out.", "A reflectance is a flat surface's at normal incidence, and the colour is that of its mirror reflection in daylight. They and ε are means over polarisations. The film is free-standing and has that mean ε, and the sunlight is AM1.5G. The sphere is far smaller than the wavelength, and a value for a range is a mean over photon energy. The dip is the lowest clear local minimum from 390 to 750 nm, and its place is only rough.", "r²SCAN puts the filled d bands of Cu too high, so any transitions from them begin too low, in a true metal by some tenths of an eV. r²SCAN misplaces the f levels of La, so the transitions from or to them are unreliable.", "The lowest plasmon is taken as the first energy at which ε₁ rises through zero with an ε₂ under 2, or under 5 if that zero is sharp. The strongest peak of energy loss can lie far higher."], "values": {"unscreened_plasma_energy_of_free_electrons_eV": 5.24, "least_unscreened_plasma_energy_over_polarisations_eV": 4.37, "polarisation_of_plasmon_and_onset": "across c", "lowest_plasmon_eV": 6.09, "interband_onset_eV": null, "reflectance_percent": {"450 nm": 45, "550 nm": 56, "633 nm": 78, "650 nm": 79}, "permittivity_at_633_nm": {"ε1": -12, "ε2": 6.7}, "dip_in_reflectance": {"wavelength_nm": 490, "reflectance_percent": 39}, "interband_ε2": {"0.5 eV": 43, "0.75 eV": 48, "1 eV": 53, "1.25 eV": 44, "1.5 eV": 19, "2 eV": 5.9, "3 eV": 9.4, "5 eV": 4.9}, "plasmonic_quality_−ε1/ε2_at_633_nm": 1.8, "colour_CIELAB": {"L*": 81, "a*": 16, "b*": 15, "C*": 21}, "sunlight_absorbed_by_an_opaque_piece_percent": 32, "daylight_through_a_10_nm_film_percent": 51, "width_of_hyperbolic_range_eV": 0.0, "absorption_of_a_small_sphere_in_water_um2_per_um3": {"400 to 700 nm": 27, "700 to 1350 nm": 3.0}, "mean_interband_ε2_from_800_to_2500_nm": 43}, "structure": {"cell": {"a": 4.297, "c": 3.872}, "sites": [["La", "1a", 0, 0, 0], ["Cu", "2d", "1/3", "2/3", 0.5]], "relaxed_in": "r²SCAN", "starting_structure": "a measured one from the Crystallography Open Database"}, "ground_state": {"method": "r²SCAN", "program": "dft", "energy_above_hull_meV_per_atom": 0, "magnetic_order": "none"}, "notes_on_the_results": {"notes": ["The free electrons' plasma energy is 5.24 eV (5.6 across c and 4.4 along c). The plasmon is given for light polarised across c, where the crystal conducts best. With the transitions between bands, the lowest plasmon lies at 6.09 eV, where that polarisation's ε₁ rises through zero and ε₂, with the free electrons' part, is 2.8. With such a loss a zero counts only if its width is under a fifth of its energy, and this one's is 0.85 eV. By axis, the lowest plasmons are: 6.09 eV across c and none under 8 eV (a zero at 0.58 eV is too damped) along c.", "Up to 8 eV, the mean ε₂ of the transitions between bands has local peaks of 53 at 1.0 eV and 10 at 2.8 eV. For light polarised across c, the ε₂ of the transitions between bands is already over 1 at 0.3 eV, the lowest energy that is looked at, so no onset is given. A clear window, in which it stays under 1 just above the plasmon, is looked for only where the plasmon lies under 5 eV.", "At 633 nm, depending on the polarisation, it reflects 80% across c and 73% along c, a contrast of 7 points.", "Between 0.5 and 5 eV, a small sphere of it in water absorbs with its most prominent peak at 2.28 eV, where its cross-section for each volume is 44 μm² per μm³ and ε is −2.9 + 5.0i for the polarisation that absorbs most. By 5 eV that cross-section has risen further, to 93. The sphere's plasmon needs ε₁ near −3.5 and a small ε₂.", "From 2.44 eV to 3.22 eV, ε₁ is negative for one polarisation and positive for another, and that is the widest of several such stretches. But to count as hyperbolic it has to be larger in size than ε₂ in both, and no such range is 0.05 eV wide. Within that stretch it comes nearest at 2.82 eV, where ε is −3.4 + 10i across c and 3.6 + 11i along c."]}, "run_times": {"this_property": ["r²SCAN single point with independent-particle optics (3 atoms, 1,100 k-points, 31 empty bands): 4.8 min on 4 vCPUs (AMD EPYC)."]}}